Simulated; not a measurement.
{"formula": "Mg3CrN3", "space_group": "Cmcm", "property": "band gap and magnetic moments under pressure", "method": {"name": "r²SCAN, from cells of slightly less and more volume with the shape and atoms relaxed, at 0 K", "program": "dft", "known_error": "In our tests of r²SCAN on nine mostly stiff crystals without moments, the gap's dE/d ln V was on average 1.0 eV from the measured one and its dE/dP 7 meV per GPa, though a soft crystal's error per GPa can be many times that, and those tests say nothing of a magnet's slopes."}, "notes": ["The remaining notes are on the crystal's structure and ground state.", "r²SCAN can choose the wrong magnetic order, or give one to a crystal that really has none."], "caution": "Some of these results are doubtful; see the notes after them.", "structure": {"cell": {"a": 7.782, "b": 9.558, "c": 4.365}, "sites": [["Mg", "4c", 0, 0.1046, 0.25], ["Mg", "8g", 0.2251, 0.387, 0.25], ["Cr", "4c", 0, 0.6875, 0.25], ["N", "4c", 0, 0.8793, 0.25], ["N", "8g", 0.2066, 0.6167, 0.25]], "relaxed_in": "r²SCAN", "starting_structure": "a guess, made by putting other elements into another crystal's structure, and relaxing or resizing it with learned potentials"}, "values": {"gap_slope_with_pressure_meV_per_GPa": -6.4, "gap_slope_with_log_volume_eV": 0.79, "least_direct_gap_slope_with_log_volume_eV": 0.67, "log_moment_slope_with_log_volume": 0.49, "hydrostatic_bulk_modulus_GPa": 122}, "ground_state": {"method": "r²SCAN", "program": "dft", "energy_above_hull_meV_per_atom": 88, "band_gap_eV": 0.67, "magnetic_order": "antiferromagnetic"}, "notes_on_the_results": {"notes": ["With 2% less and more volume (steps of 0.02 in ln V), and the shape and atoms relaxed, in the same magnetic order, the pressure changes by +2.53 and −2.35 GPa, which is a bulk modulus of 122 GPa. Each 1% of volume changes a by 0.20%, b by 0.51% and c by 0.28%.", "The r²SCAN gap changes by −15 meV when squeezed and by +16 meV when stretched, so dE/d ln V is 0.79 eV and dE/dP is −6.4 meV per GPa.", "The least direct gap changes by −13 meV when squeezed and by +14 meV when stretched, so its dE/d ln V is 0.67 eV and its dE/dP is −5.5 meV per GPa.", "The integral of the spin density's size, which is 0.18 μB per atom, changes by −0.97% when squeezed and by +0.99% when stretched, so d ln m/d ln V is 0.49.", "Its elastic constants didn't settle whether the structure is mechanically stable, and these results are for it with its symmetry kept.", "A slope of under 1 eV in the volume is within the method's error, so even its sign is unsure.", "The remaining notes are on the crystal's structure and ground state.", "Learned potentials relaxed some other structures of this formula and put them higher, and DFT didn't calculate them, so one may still be lower.", "Without a U, the gap in r²SCAN of a compound with moments on an open d shell can be several times too narrow."]}, "run_times": {"this_property": ["r²SCAN relaxation in a fixed cell, 6 runs (28 atoms, 120 k-points, spin-polarised): from 20 s (2 steps) to 40 s (5 steps) on 16 vCPUs (AMD EPYC), summing to 2.9 min.", "r²SCAN single point with band energies, 3 runs (28 atoms, 120 k-points, bands at 40 k-points, spin-polarised): 17 to 22 s each on 16 vCPUs (AMD EPYC), summing to 59 s.", "Together these used 63 vCPU-minutes."]}}